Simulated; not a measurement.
{"material": "amorphous SiO₂/largely crystalline HfO₂ with an oxide layer of 50% La and 50% U", "family": "dipole layers between amorphous silica and largely crystalline hafnia", "design": {"dopant": "U", "codopant": "La", "share": 50}, "added_cations_1e14_per_cm2": {"La": 3.63, "U": 3.63}, "method": "Learned potentials made this structure. NEP89 quenched the two films, and PET-MAD relaxed them, and then, with every mass set to 25 u, melted the middle of the stack at 5000 K, held it at 3200 K for 4.5 ps, cooled it to 1400 K in 9 ps and then to 100 K, and relaxed it. r²SCAN at 500 eV (PAW, Γ point, dipole correction) then relaxed it for up to 12 steps, towards 0.12 eV/Å. Atoms tagged 0 stayed where the potentials put them, and those tagged 2 moved as one body. The undoped stacks' and crystalline oxides' values were calculated beforehand in the DFT code, with the same PAW files. A threshold shift is the vacuum step of a blank, which is the same stack with a layer of HfO₂, less this stack's.", "check_against_measurements": "This method missed its check: for six elements, differences between mean shifts were 0.32 V off, where 0.25 was allowed and predicting no change gives 0.44. That supports a large change's direction, and not its size. The other quantities are unchecked. No measured shift was compared for U.", "limits": "There is no silicon channel, gate metal or fixed charge, and the layer was put at the interface by hand. The potentials have no explicit long-range electrostatics. PET-MAD's energies favour large dipoles more than r²SCAN's do, so it probably exaggerates differences between layers. The slab's free faces can set its gap. The melt's height is fixed by an assumed volume for each oxide, which the added thickness mostly repeats.", "note": "This is one small glass. Its step scatters from glass to glass by 0.6 to 1.2 V, depending on the layer, so only the mean of many is a prediction. A state's shares are as the DFT code divides it among the atoms, and another division would give other shares.", "zero_of_the_shifts": "The blank only adds HfO₂ to HfO₂, which should shift nothing, yet its vacuum step lies 0.26 ± 0.05 V from that of the stack with no layer, for an unknown cause. So the zero of these shifts is unsure by about that much, and those from the blank were mostly more negative than the measured ones.", "threshold_shift_of_all_cells_V": {"mean": -0.339, "standard_error": 0.064, "cells": 125, "mean_from_the_stack_with_no_layer": -0.081}, "r2SCAN": {"vacuum_step_hafnia_less_silica_eV": -0.762, "slab_gap_eV": 0.225, "highest_filled_state_shares": {"Si": 0.0, "O": 0.95, "Hf": 0.05, "U": 0.0, "La": 0.0}, "lowest_empty_state_shares": {"Si": 0.0, "O": 0.12, "Hf": 0.0, "U": 0.88, "La": 0.0}, "threshold_shift_V": -0.931, "largest_force_left_eV_per_angstrom": 0.091, "dopants": {"La": {"effective_coordination_number": 4.36, "oxygen_bond_angstrom": 2.37, "share_of_its_oxygens_on_Si": 0.44, "share_of_its_oxygens_on_Hf": 0.56}, "U": {"effective_coordination_number": 5.08, "oxygen_bond_angstrom": 2.05, "share_of_its_oxygens_on_Si": 0.4, "share_of_its_oxygens_on_Hf": 0.5}}, "Si_O_Si_bridges": 37, "oxygens_on_one_Si": 22, "O_O_bonds": 0}, "structure_from_the_learned_potentials": {"cell_angstrom": [10.5, 10.5, 30.0], "elements": "Si O O O O O Si O O O O O Si Si O Si O O O Si O O O Si O Si Si Si O O Si Si O Si Si Si O O O Si Si O Si O O Si O O O O O Si O Si O O O O Si O Si O Si O O O O O O O O O O O O O O O Hf Hf O O O O O Hf Hf Hf Hf O O O O O O O Hf O Hf Hf O Hf O Hf Hf O O O O O Hf O O O O O O Hf O O O Hf O O Hf Hf O Hf O O Hf O Hf Hf O Hf O O O O O O Hf Hf O O O O O U O O La U O U O O O O O O O O La O O La U La", "tags": "11011111001111111000010010000111011000100000100000101010101000101110011111122212122121211121221121222221222111211212211212111112221221221112221111111111111111111111111111", "positions_angstrom": [[9.793, 4.205, 13.753], [6.044, 4.286, 15.833], [5.498, 1.942, 7.736], [6.564, 7.118, 18.919], [9.778, 2.972, 12.711], [3.737, 7.376, 10.091], [2.434, 6.706, 9.432], [7.794, 4.189, 11.08], [8.62, 5.064, 6.636], [3.021, 6.167, 7.942], [4.0, 7.975, 14.893], [6.067, 6.132, 10.487], [5.306, 7.588, 10.509], [4.19, 4.153, 12.825], [3.038, 5.245, 12.66], [8.404, 0.191, 14.462], [2.074, 5.945, 15.165], [2.45, 4.68, 5.733], [6.457, 4.384, 7.965], [3.416, 8.642, 6.197], [3.221, 0.674, 7.376], [8.313, 5.852, 9.137], [1.993, 8.897, 6.993], [6.089, 3.212, 6.914], [7.868, 1.315, 13.358], [8.752, 9.887, 7.258], [2.376, 6.126, 6.427], [6.188, 8.374, 7.748], [5.011, 3.895, 5.91], [6.477, 1.682, 10.805], [1.63, 5.949, 12.25], [6.673, 5.164, 14.506], [9.232, 0.253, 5.959], [7.657, 5.783, 10.625], [6.953, 4.026, 17.21], [0.744, 7.982, 7.52], [3.233, 3.182, 7.729], [9.786, 8.64, 7.431], [1.166, 7.664, 9.048], [7.53, 5.58, 7.752], [8.826, 3.444, 6.537], [0.48, 1.343, 7.576], [0.002, 1.269, 6.017], [3.533, 9.895, 5.167], [1.702, 5.807, 10.613], [3.462, 3.5, 6.129], [7.404, 2.807, 6.066], [4.726, 8.61, 7.13], [8.807, 0.345, 8.577], [3.287, 2.171, 5.223], [1.171, 2.93, 19.405], [3.953, 1.818, 8.278], [7.74, 9.352, 13.815], [2.821, 0.724, 5.77], [3.957, 1.46, 9.823], [9.991, 2.781, 5.61], [4.522, 3.301, 11.507], [9.069, 2.975, 8.079], [2.096, 5.138, 16.514], [6.768, 6.92, 7.33], [9.789, 1.638, 8.636], [0.836, 6.633, 6.589], [4.831, 1.725, 11.179], [7.237, 9.408, 7.084], [5.431, 8.255, 11.931], [9.901, 1.864, 10.228], [7.079, 0.261, 19.117], [3.229, 7.18, 5.516], [1.272, 0.677, 5.256], [8.429, 6.726, 11.639], [3.608, 3.112, 13.942], [6.047, 8.497, 9.348], [7.781, 2.655, 17.074], [9.11, 5.501, 21.156], [9.277, 2.059, 21.167], [10.214, 5.45, 24.784], [2.157, 5.455, 24.823], [7.725, 3.707, 23.015], [7.893, 5.68, 19.375], [1.009, 0.2, 24.404], [5.598, 4.769, 13.368], [10.251, 3.699, 22.827], [2.158, 8.949, 24.823], [1.441, 7.292, 19.084], [4.958, 5.461, 24.765], [2.6, 8.983, 19.667], [3.589, 8.954, 23.289], [10.297, 3.76, 20.734], [2.768, 5.644, 19.509], [3.728, 3.764, 19.3], [4.96, 1.961, 24.767], [9.104, 8.712, 21.173], [10.251, 7.201, 22.827], [5.0, 7.206, 22.806], [9.192, 3.983, 19.092], [3.255, 5.724, 17.473], [8.842, 5.457, 23.311], [6.769, 6.705, 14.896], [8.841, 1.957, 23.311], [1.009, 7.202, 24.406], [7.727, 7.209, 23.016], [6.25, 0.209, 24.399], [4.959, 8.958, 24.763], [2.067, 7.916, 14.761], [1.01, 3.701, 24.406], [2.471, 0.201, 23.005], [4.999, 3.704, 22.81], [1.24, 8.815, 21.03], [1.164, 5.372, 20.716], [2.609, 1.12, 16.98], [6.251, 3.708, 24.398], [5.572, 9.478, 16.771], [3.927, 9.005, 21.189], [7.399, 5.459, 24.828], [3.468, 1.86, 21.073], [2.473, 3.704, 23.008], [10.214, 8.957, 24.783], [0.158, 7.486, 17.445], [6.135, 2.084, 20.837], [2.16, 1.95, 24.823], [6.467, 8.974, 21.035], [6.251, 7.209, 24.395], [3.962, 7.381, 19.266], [6.502, 5.476, 20.921], [5.458, 7.338, 20.709], [9.737, 3.546, 17.175], [9.401, 7.021, 18.982], [3.59, 1.954, 23.291], [7.401, 1.96, 24.833], [7.723, 0.21, 23.017], [5.327, 3.83, 20.654], [7.398, 8.96, 24.829], [3.589, 5.456, 23.291], [5.538, 0.159, 20.705], [2.47, 7.204, 23.004], [8.841, 8.96, 23.31], [1.874, 8.58, 16.92], [10.398, 1.644, 17.171], [3.939, 5.535, 21.141], [4.998, 0.207, 22.81], [10.218, 1.951, 24.78], [10.249, 0.197, 22.824], [0.002, 7.252, 20.768], [6.48, 0.619, 17.283], [4.122, 0.102, 19.182], [2.475, 3.557, 16.374], [0.66, 5.238, 17.331], [1.551, 7.457, 12.841], [10.007, 0.099, 14.582], [4.005, 2.356, 15.776], [8.217, 4.796, 13.945], [4.988, 2.111, 17.538], [5.31, 9.528, 13.714], [0.785, 10.499, 16.351], [0.253, 5.289, 12.974], [8.26, 2.285, 11.565], [1.5, 0.203, 19.183], [7.884, 0.342, 15.956], [8.146, 5.155, 17.134], [1.978, 10.072, 14.843], [10.455, 7.69, 15.444], [6.311, 4.3, 18.666], [10.031, 9.431, 17.669], [5.368, 1.223, 15.153], [9.383, 0.066, 20.013], [10.203, 3.793, 15.224], [4.537, 0.712, 12.339], [5.191, 7.341, 16.937], [2.817, 1.789, 19.147], [8.892, 7.415, 13.681]]}, "structure_after_r2SCAN": {"cell_angstrom": [10.5, 10.5, 30.0], "elements": "Si O O O O O Si O O O O O Si Si O Si O O O Si O O O Si O Si Si Si O O Si Si O Si Si Si O O O Si Si O Si O O Si O O O O O Si O Si O O O O Si O Si O Si O O O O O O O O O O O O O O O Hf Hf O O O O O Hf Hf Hf Hf O O O O O O O Hf O Hf Hf O Hf O Hf Hf O O O O O Hf O O O O O O Hf O O O Hf O O Hf Hf O Hf O O Hf O Hf Hf O Hf O O O O O O Hf Hf O O O O O U O O La U O U O O O O O O O O La O O La U La", "tags": "11011111001111111000010010000111011000100000100000101010101000101110011111122212122121211121221121222221222111211212211212111112221221221112221111111111111111111111111111", "positions_angstrom": [[10.186, 4.256, 13.678], [6.592, 4.479, 15.802], [5.498, 1.942, 7.736], [7.265, 7.273, 18.815], [10.069, 3.092, 12.538], [3.792, 7.472, 10.04], [2.501, 6.755, 9.402], [7.878, 4.295, 11.108], [8.62, 5.064, 6.636], [3.021, 6.167, 7.942], [4.551, 8.119, 14.81], [6.116, 6.224, 10.556], [5.342, 7.68, 10.515], [4.586, 4.308, 12.764], [3.458, 5.415, 12.529], [8.944, 0.324, 14.388], [2.665, 6.032, 15.068], [2.45, 4.68, 5.733], [6.457, 4.384, 7.965], [3.416, 8.642, 6.197], [3.221, 0.674, 7.376], [8.322, 5.887, 9.131], [1.993, 8.897, 6.993], [6.089, 3.212, 6.914], [8.226, 1.454, 13.354], [8.752, 9.887, 7.258], [2.376, 6.126, 6.427], [6.188, 8.374, 7.748], [5.011, 3.895, 5.91], [6.738, 1.76, 10.744], [1.987, 6.022, 12.197], [7.133, 5.32, 14.425], [9.232, 0.253, 5.959], [7.711, 5.899, 10.632], [7.58, 4.202, 17.135], [0.744, 7.982, 7.52], [3.233, 3.182, 7.729], [9.786, 8.64, 7.431], [1.186, 7.665, 9.05], [7.53, 5.58, 7.752], [8.826, 3.444, 6.537], [0.48, 1.343, 7.576], [0.002, 1.269, 6.017], [3.533, 9.895, 5.167], [1.882, 5.804, 10.587], [3.462, 3.5, 6.129], [7.404, 2.807, 6.066], [4.726, 8.61, 7.13], [8.807, 0.345, 8.577], [3.287, 2.171, 5.223], [1.895, 3.094, 19.378], [3.953, 1.818, 8.278], [8.36, 9.489, 13.667], [2.821, 0.724, 5.77], [4.082, 1.539, 9.852], [9.991, 2.781, 5.61], [4.878, 3.414, 11.463], [9.069, 2.975, 8.079], [2.681, 5.29, 16.459], [6.768, 6.92, 7.33], [9.789, 1.638, 8.636], [0.836, 6.633, 6.589], [5.065, 1.82, 11.138], [7.237, 9.408, 7.084], [5.457, 8.401, 11.909], [9.977, 1.869, 10.221], [7.738, 0.476, 18.994], [3.229, 7.18, 5.516], [1.272, 0.677, 5.256], [8.535, 6.804, 11.636], [3.989, 3.305, 13.91], [6.103, 8.543, 9.344], [8.374, 2.809, 16.964], [9.883, 5.708, 21.077], [10.039, 2.274, 21.103], [11.043, 5.665, 24.73], [2.986, 5.67, 24.769], [8.554, 3.922, 22.961], [8.616, 5.853, 19.294], [1.838, 0.415, 24.35], [5.998, 4.902, 13.344], [11.08, 3.914, 22.773], [2.987, 9.164, 24.769], [2.141, 7.545, 18.962], [5.787, 5.676, 24.711], [3.353, 9.188, 19.646], [4.418, 9.169, 23.235], [11.023, 3.978, 20.681], [3.511, 5.862, 19.467], [4.423, 3.957, 19.291], [5.789, 2.176, 24.713], [9.938, 8.952, 21.093], [11.08, 7.416, 22.773], [5.828, 7.421, 22.753], [9.898, 4.137, 19.011], [3.845, 5.9, 17.396], [9.671, 5.672, 23.257], [7.299, 6.863, 14.771], [9.67, 2.172, 23.257], [1.838, 7.417, 24.352], [8.556, 7.424, 22.962], [7.078, 0.424, 24.345], [5.787, 9.174, 24.709], [2.627, 8.009, 14.636], [1.839, 3.916, 24.352], [3.3, 0.416, 22.951], [5.827, 3.92, 22.756], [2.113, 8.909, 21.05], [1.916, 5.576, 20.606], [3.258, 1.202, 16.679], [7.08, 3.923, 24.344], [6.113, 9.66, 16.697], [4.762, 9.241, 21.105], [8.227, 5.674, 24.774], [4.215, 2.024, 21.02], [3.302, 3.92, 22.954], [11.043, 9.172, 24.729], [0.797, 7.648, 17.377], [6.86, 2.292, 20.744], [2.989, 2.166, 24.769], [7.281, 9.191, 20.911], [7.08, 7.424, 24.342], [4.688, 7.597, 19.192], [7.287, 5.683, 20.86], [6.236, 7.56, 20.641], [10.352, 3.673, 17.089], [10.085, 7.214, 18.917], [4.419, 2.169, 23.237], [8.23, 2.176, 24.779], [8.552, 0.426, 22.963], [6.089, 4.057, 20.611], [8.227, 9.175, 24.775], [4.418, 5.671, 23.237], [6.28, 0.355, 20.661], [3.299, 7.419, 22.95], [9.67, 9.175, 23.256], [2.472, 8.731, 16.699], [11.088, 1.795, 17.096], [4.724, 5.769, 21.067], [5.826, 0.422, 22.756], [11.047, 2.166, 24.726], [11.078, 0.412, 22.77], [0.751, 7.461, 20.707], [7.043, 0.79, 17.207], [4.844, 0.348, 19.106], [3.002, 3.688, 16.447], [1.213, 5.436, 17.193], [1.866, 7.53, 12.768], [10.538, 0.424, 14.448], [4.564, 2.57, 15.719], [8.636, 4.84, 13.877], [5.556, 2.314, 17.457], [5.827, 9.667, 13.666], [1.389, 10.634, 16.168], [0.642, 5.348, 12.938], [8.448, 2.433, 11.567], [2.243, 0.408, 19.164], [8.429, 0.4, 15.883], [8.79, 5.306, 17.034], [2.438, 10.134, 14.59], [11.003, 7.877, 15.364], [6.979, 4.468, 18.604], [10.72, 9.632, 17.576], [5.926, 1.446, 15.066], [10.029, 0.311, 19.92], [10.694, 3.802, 15.095], [4.873, 0.85, 12.352], [5.814, 7.51, 16.886], [3.534, 1.998, 19.116], [9.48, 7.515, 13.54]]}, "run_times": ["melt and quench of 2 cells with the learned potential PET-MAD, 64 runs (170 atoms): 2,102 to 7,234 s each on 4 vCPUs (AMD EPYC, Intel Xeon).", "r²SCAN relaxation, 128 runs (170 atoms): 391 to 4,549 s each on 16 vCPUs (AMD EPYC, Intel Xeon).", "HSE06 single point, 4 runs (170 atoms): 601 to 2,364 s each on 16 vCPUs (AMD EPYC, Intel Xeon)."]}